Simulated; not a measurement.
{"formula": "LaFe2C3", "space_group": "Cmcm", "property": "orbital make-up of the electronic states", "method": {"name": "r²SCAN, with Löwdin's projections of the states", "program": "our DFT code", "known_error": "In our tests on 61 crystals, our DFT code and VASP agreed within 0.05 eV on a centre and 1 point on a share nine times in ten, but another choice of orbitals often changes a share by 10 to 60% of itself, and typically moves a centre by 0.1 eV, or by 0.3 for an early metal's d and 0.7 for a metal's p."}, "notes": ["Our DFT code projects the states on free atoms' orbitals, made orthogonal by Löwdin's method, and our own script averages over energy, so counts and shares are approximate.", "A shell's centre is the mean energy of the middle 80% of its filled states, over all its element's atoms, and its marks are the means around their 10% and 90% points. Its count includes its share of the bonds, so a formally empty shell has one too.", "Energies are from the Fermi level, and states are counted down to −12 eV, or −17 for La 5d and C 2p. A shell may have gaps between its marks, so its centre is a mean and needn't be a level. Weight in a distant band can pull a mark far out, and the centre too.", "Densities of states are of both spins, and are converged to about 5%, except beside narrow peaks and in dips. Those at the Fermi level are averaged over about 0.1 eV, so beside a steep edge they take in its tail.", "The rest of the states lies in shells that aren't named, such as most elements' outer s, or in no orbital, as between the atoms. Most metals' empty p shells aren't projected on, so their neighbours' counts and shares take in part of that weight.", "The d shell of La is wide enough to take in part of the neighbours' states, so its weight in the filled states and at the Fermi level can be too high.", "The f shell of La is empty in the free atom, so its count is mixed in from other states, and its weight in the filled states and at the Fermi level depends much on the projection.", "The remaining notes are on the crystal's structure and ground state.", "r²SCAN puts the magnetic metals Cr, Fe and Co too low in energy beside many of their compounds, so one that has been made can seem unstable, most of all where that element is among its competing phases.", "r²SCAN can give a metal moments that are too large, or that the real one lacks, and can choose the wrong order."], "caution": "The crystal's structure or ground state is in some doubt; see the notes after the results.", "structure": {"cell": {"a": 6.511, "b": 9.644, "c": 4.869}, "sites": [["La", "4c", 0, 0.2101, 0.25], ["Fe", "8e", 0.3069, 0, 0], ["C", "4c", 0, 0.575, 0.25], ["C", "8g", 0.1056, 0.9218, 0.25]], "relaxed_in": "r²SCAN", "starting_structure": "a calculated one from the Alexandria database"}, "values": {"filled_shells": {"La 5d": {"electrons_per_atom": 1.8, "centre_eV": -3.41, "lower_mark_eV": null, "upper_mark_eV": -0.8}, "La 4f": {"electrons_per_atom": 0.2, "centre_eV": -2.05, "lower_mark_eV": -6.0, "upper_mark_eV": -0.4}, "Fe 3d": {"electrons_per_atom": 6.7, "centre_eV": -2.81, "lower_mark_eV": -5.8, "upper_mark_eV": -0.7}, "C 2p": {"electrons_per_atom": 3.2, "centre_eV": -4.61, "lower_mark_eV": -8.0, "upper_mark_eV": -1.5}}, "states_at_the_fermi_level_per_eV_per_atom": 0.077, "mean_states_per_eV_per_atom_in_ranges_from_the_fermi_level": {"−1.5 to 0 eV": 0.59, "−0.3 to 0 eV": 0.25, "0 to 0.3 eV": 0.13, "0 to 1.5 eV": 0.55}, "shares_at_the_fermi_level_percent": {"Fe 3d": 51, "C 2p": 25, "La 5d": 15, "La 4f": 4, "the rest": 6}, "states_at_the_fermi_level_per_eV_per_atom_of_its_element": {"La 5d": 0.07, "La 4f": 0.017, "Fe 3d": 0.12, "C 2p": 0.038}}, "ground_state": {"method": "r²SCAN", "program": "our DFT code", "energy_above_hull_meV_per_atom": 152, "magnetic_order": "antiferromagnetic"}, "notes_on_the_results": {"notes": ["Part of La 5d lies far down, among the s bands, which pull its lower mark down to −9.9 eV, so that isn't given as a value.", "Within 1.5 eV of the Fermi level the density of states, per eV and atom and averaged over about 0.1 eV, is highest (0.91) at −1.05 eV. It stays above half of that from −1.88 to −0.28 eV, which reaches beyond those 1.5 eV. Within 1.5 eV of the Fermi level it is lowest (0.064) at +0.05 eV.", "The remaining notes are on the crystal's structure and ground state.", "In its magnetic order, a distortion strains the crystal by up to 0.4%, which is averaged out in the structure that is given."]}, "run_times": {"this_property": ["Our DFT code, r²SCAN single point with density of states (24 atoms, 168 k-points, 1,008-point k-mesh for the density of states, spin-polarised): 5.2 min on 16 vCPUs (Intel Xeon)."]}}